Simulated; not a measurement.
{"formula": "Ca5Te4S", "space_group": "Immm", "property": "Seebeck coefficient against doping and temperature", "of": {"carriers": "holes"}, "method": {"name": "Boltzmann equation at a constant relaxation time, on r²SCAN's bands with spin–orbit coupling and without rVV10", "program": "The DFT code and BoltzTraP2 26.3.1", "known_error": "In our only tests with gaps over 1 eV in r²SCAN, on three oxides and TiCoSb, whose gaps reach 2.2 eV, it fell short of all 14 measured coefficients, typically by a third. Our checks add no k-points between the lines that a note describes, so a value can occasionally be off by several times what they show, above all where many bands cross near an edge, as in a supercell."}, "notes": ["Each mass is that of one parabolic band with as many holes and the same conductivity or Seebeck coefficient.", "The values without an axis are for grains of all orientations side by side.", "While one sign of carrier conducts, the coefficient depends on how the relaxation time changes with energy, and not on its length. The second set of values has scattering in proportion to the density of states, which in doped crystals missed measurements by more, nearly always falling short, and sometimes had the wrong sign.", "Doping only moves the Fermi level in the static crystal's bands, which is crude at 10²¹ per cm³. Phonon drag and polarons are left out, and whether the crystal can be so doped or so heated isn't calculated.", "The remaining notes are on the crystal's structure and ground state.", "The gap in r²SCAN+rVV10 is typically 20 to 30% too narrow, by our tests.", "With spin–orbit coupling a gap in r²SCAN+rVV10 is usually too narrow, so it needn't be nearer the real one than the gap without."], "structure": {"cell": {"a": 4.369, "b": 6.245, "c": 22.054}, "sites": [["Ca", "2a", 0, 0, 0], ["Ca", "4i", 0, 0, 0.2027], ["Ca", "4i", 0, 0, 0.4117], ["Te", "4j", 0.5, 0, 0.0993], ["Te", "4j", 0.5, 0, 0.3052], ["S", "2d", 0.5, 0, 0.5]], "relaxed_in": "r²SCAN+rVV10", "starting_structure": "a calculated one from the Alexandria database"}, "values": {"net_doping_per_cm3": [1e+18, 1e+19, 1e+20, 1e+21], "seebeck_coefficient_microvolt_per_K": {"300 K": [385, 199, 73, 24], "600 K": [496, 303, 143, 47], "900 K": [569, 373, 196, 70]}, "seebeck_coefficient_with_scattering_by_density_of_states_microvolt_per_K": {"300 K": [324, 141, 20, 7], "600 K": [418, 224, 64, 12], "900 K": [480, 285, 110, 19]}, "seebeck_coefficient_by_axis_microvolt_per_K": {"a": {"300 K": [385, 198, 68, 24], "600 K": [490, 296, 134, 49], "900 K": [561, 365, 188, 73]}, "b": {"300 K": [386, 201, 84, 26], "600 K": [511, 318, 163, 53], "900 K": [591, 396, 218, 78]}, "c": {"300 K": [386, 199, 72, 16], "600 K": [493, 299, 135, 24], "900 K": [557, 361, 180, 35]}}, "conductivity_over_relaxation_time_1e18_per_ohm_m_s": {"300 K": [0.064, 0.61, 4.7, 28], "600 K": [0.052, 0.5, 4.2, 27], "900 K": [0.043, 0.42, 3.8, 26]}, "conductivity_over_relaxation_time_by_axis_1e18_per_ohm_m_s": {"a": {"300 K": [0.11, 1.0, 7.5, 39], "600 K": [0.084, 0.82, 6.7, 38], "900 K": [0.068, 0.67, 5.8, 37]}, "b": {"300 K": [0.049, 0.46, 3.8, 32], "600 K": [0.041, 0.41, 3.7, 31], "900 K": [0.038, 0.37, 3.6, 30]}, "c": {"300 K": [0.037, 0.35, 2.7, 12], "600 K": [0.029, 0.29, 2.4, 12], "900 K": [0.024, 0.23, 2.0, 10]}}, "undoped_seebeck_coefficient_microvolt_per_K": {"900 K": -224}, "undoped_seebeck_coefficient_with_scattering_by_density_of_states_microvolt_per_K": {"900 K": 197}, "undoped_seebeck_coefficient_by_axis_microvolt_per_K": {"a": {"900 K": -13}, "b": {"900 K": -365}, "c": {"900 K": -405}}, "undoped_conductivity_over_relaxation_time_1e18_per_ohm_m_s": {"900 K": 0.00024}, "undoped_conductivity_over_relaxation_time_by_axis_1e18_per_ohm_m_s": {"a": {"900 K": 0.00031}, "b": {"900 K": 0.00026}, "c": {"900 K": 0.00016}}, "undoped_carriers_of_each_sign_per_cm3": {"900 K": 2400000000000000.0}, "fermi_level_below_the_valence_band_top_eV": {"300 K": [-0.05, 0.02, 0.14, 0.44], "600 K": [-0.17, -0.04, 0.12, 0.43], "900 K": [-0.31, -0.13, 0.07, 0.41]}, "conductivity_mass_in_electron_masses": {"300 K": [0.44, 0.46, 0.6, 1.0], "600 K": [0.55, 0.56, 0.66, 1.0], "900 K": [0.66, 0.66, 0.74, 1.1]}, "seebeck_mass_in_electron_masses": {"300 K": [0.43, 0.44, 0.54, 0.79], "600 K": [0.51, 0.52, 0.61, 0.79], "900 K": [0.6, 0.61, 0.67, 0.8]}, "highest_power_factor_over_relaxation_time_1e10_W_per_m_K2_s": {"300 K": 2.8, "600 K": 9.3, "900 K": 17}, "doping_at_that_power_factor_per_cm3": {"300 K": 3e+20, "600 K": 3e+20, "900 K": 3e+20}, "seebeck_coefficient_at_that_power_factor_microvolt_per_K": {"300 K": 52, "600 K": 99, "900 K": 129}, "with_a_coefficient_of_at_least_100_microvolt_per_K": {"highest_power_factor_over_relaxation_time_1e10_W_per_m_K2_s": {"300 K": 2.7, "600 K": 9.3}, "doping_at_that_power_factor_per_cm3": {"300 K": 3e+19, "600 K": 3e+20}, "seebeck_coefficient_at_that_power_factor_microvolt_per_K": {"300 K": 130, "600 K": 101}}, "gap_of_these_bands_eV": 1.63}, "ground_state": {"method": "r²SCAN+rVV10", "program": "dft", "energy_above_hull_meV_per_atom": 41, "magnetic_order": "none"}, "notes_on_the_results": {"notes": ["The bands have a gap of 1.63 eV, against a gap of 1.83 eV without spin–orbit coupling.", "Within 0.3 eV of their top, the valence bands have maxima at Γ (one valley) and at Γ (one valley, 0.19 eV lower).", "The sums count the calculated bands' states within 1.2 eV of the band edges, with BoltzTraP2's limit on the Fermi function's argument (fd._FD_XMAX) set to 60. For the second set, our script finds the mean squared velocity at each energy in bins of 0.005 meV, on up to eight randomly shifted k-meshes.", "BoltzTraP2 interpolated the bands from 677 k-points that symmetry leaves distinct, and misses further points near the edges by about 1 meV. The crystal's lattice planes lie up to 11.0 Å apart, so each k-point near a band edge was put on a line of 16 across the zone, at right angles to those planes. As a check, the sums were repeated with lines of half as many, and with a Fourier series that is smoother from one line to the next, each time with other random shifts. That changes the given tables of Seebeck coefficients and conductivities by 1% or less, with a coefficient's size taken as at least 86 μV/K and at most 500.", "The undoped values hang on the gap, and the coefficient above all on the assumption that electrons and holes have the same relaxation time. At 900 K the two sets disagree even in its sign, so the bands alone don't settle it. At 900 K they hold only for a perfect crystal, since a real one's defects can outnumber so few carriers. At 300 and 600 K so few carriers cross the gap that they aren't given.", "The highest power factor is sought among the dopings of 10¹⁷ to 10²¹ per cm³ that give the coefficient the carriers' own sign, and leave the Fermi level within 0.5 eV of the gap. At 300 and 600 K its coefficient is under 100 μV/K in size, so the carriers' own conduction of heat would leave a poor thermoelectric."]}, "run_times": {"this_property": ["r²SCAN single point, 2 runs (10 atoms): 8 s (36 k-points) and 21 s (120 k-points) on 4 vCPUs (AMD EPYC).", "r²SCAN single point with band energies, 2 runs (10 atoms, 36 k-points): 10 s (bands at 13 k-points) and 18 s (bands at 62 k-points) on 4 vCPUs (AMD EPYC).", "r²SCAN+SOC single point with band energies, 3 runs (10 atoms, 36 k-points): from 23 s (bands at 32 k-points) to 99 s (bands at 119 k-points) on 16 vCPUs (Intel Xeon), summing to 3.5 min.", "r²SCAN+SOC single point with band energies, 2 runs (10 atoms, 36 k-points): 2.2 min (bands at 233 k-points) and 2.4 min (bands at 232 k-points) on 16 vCPUs (Intel Xeon).", "BoltzTraP2, band interpolation and Boltzmann transport, 3 runs (10 atoms, 9 bands): from 10 s (361 irreducible k-points) to 13 s (677 irreducible k-points) on 4 vCPUs (AMD EPYC), summing to 36 s.", "BoltzTraP2, band interpolation and search for valleys (10 atoms, 9 bands, 218 irreducible k-points): 3 s on 4 vCPUs (AMD EPYC).", "Together these used 2.3 vCPU-hours."]}}